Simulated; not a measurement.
{"formula": "MnScIrO6", "space_group": "P-31c", "property": "electric field gradients and quadrupole couplings", "method": {"name": "r²SCAN+U (U = 1.7 eV on Mn)", "program": "dft", "known_error": "These runs use the DFT code's usual PAW data, as the ground state did."}, "notes": ["The gradients are for atoms at rest. Vzz is the tensor's principal value of largest size. A coupling is the size of eQVzz/h, for the isotope's tabulated quadrupole moment Q (Stone, IAEA, INDC(NDS)-0833, 2021).", "Spin–orbit coupling is left out, which can move the gradients at and beside Ir. In our tests it moved some heavy elements' by next to nothing, and Bi's in Bi₂Se₃ by over half.", "The gradients are those of the magnetic state, whose order, uneven filling of the orbitals or slight distortion can give a site a gradient or an asymmetry that the structure's symmetry forbids. Where it makes a site's atoms differ, the largest is given. An NQR line leaves out the hyperfine field of that order, which would split it.", "The gradient at Ir depends on how its open d shell is filled, which spin–orbit coupling, left out here, can change. In our tests on four salts of Fe with nearly degenerate d orbitals, the splittings were mostly 1.6 to 3 times too large.", "The remaining notes are on the crystal's structure and ground state.", "The magnetic orders were compared without spin–orbit coupling, which is strong on Ir, and can change which is lowest.", "r²SCAN+U can choose the wrong magnetic order, or give one to a crystal that really has none."], "caution": "Some of these results are doubtful; see the notes after them.", "values": {"sites": {"Mn": {"Vzz_1e21_V_per_m2": 0.33, "asymmetry": 0.0, "isotope": "55Mn", "quadrupole_coupling_size_MHz": 2.6, "highest_NQR_line_MHz": 0.781}, "Sc": {"Vzz_1e21_V_per_m2": 0.82, "asymmetry": 0.0, "isotope": "45Sc", "quadrupole_coupling_size_MHz": 4.34, "highest_NQR_line_MHz": 0.931}, "Ir": {"Vzz_1e21_V_per_m2": 10.8, "asymmetry": 0.0, "Vzz_axis": "along c", "isotope": "191Ir", "quadrupole_coupling_size_MHz": 214, "highest_NQR_line_MHz": 107}, "O": {"Vzz_1e21_V_per_m2": 9.85, "asymmetry": 0.53, "isotope": "17O", "quadrupole_coupling_size_MHz": 6.09, "highest_NQR_line_MHz": 1.74}}}, "structure": {"cell": {"a": 5.023, "c": 8.584}, "sites": [["Mn", "2b", 0, 0, 0], ["Sc", "2c", "1/3", "2/3", 0.25], ["Ir", "2d", "2/3", "1/3", 0.25], ["O", "12i", 0.0177, 0.3372, 0.6223]], "relaxed_in": "r²SCAN+U (U = 1.7 eV on Mn)", "starting_structure": "a calculated one from the Alexandria database"}, "ground_state": {"method": "r²SCAN+U", "program": "dft", "energy_above_hull_meV_per_atom": 159, "magnetic_order": "ferrimagnetic"}, "notes_on_the_results": {"notes": ["By Löwdin's projections in the DFT code, Ir's d orbitals hold 6.75 electrons, and dxy + dx²−y² − (dxz + dyz)/2 − dz² is +0.11, with z along the axis of Vzz. These counts move charge from anions to cations, so they compare only between sites with like neighbours, and to about 0.03 electron. A positive imbalance makes Vzz more positive, but uneven p orbitals, which aren't counted, often outweigh it.", "The gradient at Ir is less sure than the known error says.", "At Mn, Sc and O, a coarser mesh of k-points may change the gradient by up to a quarter, or by 0.04 × 10²¹ V/m² where it is small.", "The remaining notes are on the crystal's structure and ground state.", "The electrons with a U may settle in several states, and this is the lowest that a search found in this cell.", "The crystal comes out as a metal with its U, which suits insulators: a U favours moments, and an order of charges or orbitals that would open a gap can be missed."]}, "run_times": {"this_property": ["r²SCAN+U single point with electric field gradients (18 atoms, 1,296 k-points, spin-polarised): 55 s on 16 vCPUs (Intel Xeon).", "r²SCAN+U single point with electric field gradients on a coarser k-mesh as a check (18 atoms, 600 k-points, spin-polarised): 2.7 min on 4 vCPUs (Intel Xeon).", "r²SCAN+U single point (18 atoms, 768 k-points, spin-polarised): 49 s on 16 vCPUs (AMD EPYC).", "Together these used 39 vCPU-minutes."]}}